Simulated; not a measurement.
{"formula": "Si2Se3S", "space_group": "Cm", "property": "point defect", "of": {"defect": "interstitial H"}, "method": {"name": "HSE06 supercell at one k-point, with the atoms held where r²SCAN+rVV10 left them after a search in PBEsol, and corrected for its size", "program": "VASP 6.6.1, with our DFT code for the band gap and the permittivities, and pydefect 0.10.1 for the correction", "known_error": "Hydrogen's levels were 0.09 eV from measured ones on average in eight semiconductors."}, "notes": ["Charges from +1 to −1 were calculated, in a supercell of 48 atoms whose images lie 11.5 Å apart. There, at one mean-value k-point, away from Γ, VASP relaxed ten defect structures with PBEsol, and then, with r²SCAN+rVV10, the best at each charge that the defect held. A relaxation stops, often at its first step in the second functional, once it is predicted to gain under 4 meV more in the first or 8 meV in the second, and that gain is counted. One that runs out of steps may have up to 50 meV left. The size correction (after Kumagai and Oba) uses a static permittivity of 4.0 to 8.8 by axis.", "Only its likeliest places were calculated, so a lower one may have been missed. Only the nearest neighbours are listed, so longer bonds may be left out.", "The remaining notes are on the crystal's structure and ground state.", "The gap in r²SCAN+rVV10 is typically 20 to 30% too narrow, by our tests."], "caution": "Some of these results are doubtful; see the notes after them.", "structure": {"cell": {"a": 11.293, "b": 5.759, "c": 5.856, "beta": 121.02}, "sites": [["Si", "4b", 0, 0.2467, 0], ["Se", "2a", 0.1249, 0, 0.3472], ["Se", "2a", 0.3727, 0, 0.0863], ["Se", "2a", 0.6225, 0, 0.9012], ["S", "2a", 0.8865, 0, 0.6876]], "relaxed_in": "r²SCAN+rVV10", "starting_structure": "a calculated one from the Open Quantum Materials Database"}, "values": {"host_band_gap_eV": 2.89, "stable_charges": [1, -1], "transition_levels": [{"charges": "+1/-1", "above_valence_band_eV": 1.8, "below_conduction_band_eV": 1.09}]}, "ground_state": {"method": "r²SCAN+rVV10", "program": "our DFT code", "energy_above_hull_meV_per_atom": 17, "magnetic_order": "none"}, "notes_on_the_results": {"notes": ["VASP then ran HSE06 on four of the defect's structures and on the perfect cell, with the atoms held. Those are the states that were stable in r²SCAN or might become so, and the hybrid hasn't tested any other charge. The valence-band top is the perfect cell's highest level, moved by r²SCAN's step from its k-point to the true top, and the gap of 2.9 eV is HSE06's by our DFT code.", "As the Fermi level rises through the gap, the defect's charge goes from +1 to −1. (+1/−1) lies 1.80 eV above the valence-band top and 1.09 eV below the conduction-band bottom. It takes more than one electron at once (negative U), and there the charge 0 lies 0.41 eV higher.", "Counting from the valence-band top, the study from r²SCAN+rVV10's energies, in the same gap, has (+1/−1) at 1.71 eV.", "At a charge of +1, it has 1 S at 1.39 Å. At a charge of −1, it has 1 Si at 1.49 Å.", "HSE06 often makes so wide a gap too narrow, by a few tenths of an eV or, in the widest, by over 2 eV, so levels may lie further from one edge or both than is given, and one just inside the true gap may be missed."]}, "run_times": {"this_property": ["Our DFT code, r²SCAN single point, 2 runs (6 atoms): 9 s (60 k-points) and 13 s (245 k-points) on 4 vCPUs (AMD EPYC).", "Our DFT code, r²SCAN single point with band energies, 3 runs (6 atoms): from 8 s (60 k-points, bands at 15 k-points) to 16 s (60 k-points, bands at 118 k-points) on 4 vCPUs (AMD EPYC), summing to 36 s.", "Our DFT code, HSE06 single point with band energies (6 atoms, 60 k-points, bands at 3 k-points): 42 s on 16 vCPUs (AMD EPYC).", "Our DFT code, r²SCAN DFPT Γ-point phonons, permittivity and Born charges with their ground state (6 atoms, 120 k-points, further k-points of its own for the field's response): 22 s on 16 vCPUs (AMD EPYC).", "pydefect, finite-size charge corrections, 17 runs: 2 to 3 s each on 4 vCPUs (AMD EPYC), summing to 35 s.", "Its runs, timed or not, include those on the perfect crystal, and the semilocal search for the defect's structures."]}}